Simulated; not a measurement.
{"formula": "MgCdPdF6", "space_group": "P-31c", "property": "Bader charges", "method": {"name": "r²SCAN, with Bader's analysis of the density", "program": "our DFT code", "known_error": "In our tests on over 100 crystals, our DFT code's and VASP's mean charges of an element differed by 0.01 e in the median, and by about 0.3 e at most, in perchlorates, where our DFT code's match a calculation with all the electrons."}, "notes": ["A Bader charge is not an oxidation state: in a salt it's usually smaller, and in an alloy it also counts how the atoms share the space.", "Our own script averages the atoms' charges, and gives any maximum of the density on a bond between two like atoms of a non-metal or metalloid to those atoms.", "The remaining notes are on the crystal's structure and ground state.", "r²SCAN can choose the wrong magnetic order, or give one to a crystal that really has none."], "caution": "The crystal's structure or ground state is in some doubt; see the notes after the results.", "values": {"mean_charges_e": {"Mg": 1.79, "Cd": 1.55, "Pd": 1.31, "F": -0.77}, "mean_basin_volumes_Å3": {"Mg": 4.5, "Cd": 14.5, "Pd": 15.1, "F": 14.1}}, "structure": {"cell": {"a": 5.4, "c": 9.385}, "sites": [["Mg", "2c", "1/3", "2/3", 0.25], ["Cd", "2b", 0, 0, 0], ["Pd", "2d", "2/3", "1/3", 0.25], ["F", "12i", 0.0267, 0.3574, 0.1337]], "relaxed_in": "r²SCAN", "starting_structure": "a calculated one from the Alexandria database"}, "ground_state": {"method": "r²SCAN", "program": "our DFT code", "energy_above_hull_meV_per_atom": 42, "magnetic_order": "antiferromagnetic"}, "notes_on_the_results": {"notes": ["The remaining notes are on the crystal's structure and ground state.", "Without a U, the gap in r²SCAN of a compound with moments on an open d shell can be several times too narrow."]}, "run_times": {"this_property": ["Our DFT code, r²SCAN single point with Bader charges (18 atoms, 196 k-points, spin-polarised): 28 s on 16 vCPUs (Intel Xeon)."]}}